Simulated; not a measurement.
{"formula": "Sc4FeRu", "space_group": "P4/mmm", "property": "orbital make-up of the electronic states", "method": {"name": "r²SCAN, with Löwdin's projections of the states", "program": "our DFT code", "known_error": "In our tests on 61 crystals, our DFT code and VASP agreed within 0.05 eV on a centre and 1 point on a share nine times in ten, but another choice of orbitals often changes a share by 10 to 60% of itself, and typically moves a centre by 0.1 eV, or by 0.3 for an early metal's d and 0.7 for a metal's p."}, "notes": ["Our DFT code projects the states on free atoms' orbitals, made orthogonal by Löwdin's method, and our own script averages over energy, so counts and shares are approximate.", "A shell's centre is the mean energy of the middle 80% of its filled states, over all its element's atoms, and its marks are the means around their 10% and 90% points. Its count includes its share of the bonds, so a formally empty shell has one too.", "Energies are from the Fermi level, and states are counted down to −12 eV, or −17 for Sc 3d. A shell may have gaps between its marks, so its centre is a mean and needn't be a level. Weight in a distant band can pull a mark far out, and the centre too.", "Densities of states are of both spins, and are converged to about 5%, except beside narrow peaks and in dips. Those at the Fermi level are averaged over about 0.1 eV, so beside a steep edge they take in its tail.", "The rest of the states lies in shells that aren't named, such as most elements' outer s, or in no orbital, as between the atoms. Most metals' empty p shells aren't projected on, so their neighbours' counts and shares take in part of that weight.", "The d shell of Sc is wide enough to take in part of the neighbours' states, so its weight in the filled states and at the Fermi level can be too high.", "The remaining notes are on the crystal's structure and ground state.", "r²SCAN puts the magnetic metals Cr, Fe and Co too low in energy beside many of their compounds, so one that has been made can seem unstable, most of all where that element is among its competing phases.", "r²SCAN can give a metal moments that are too large, or that the real one lacks, and can choose the wrong order."], "caution": "The crystal's structure or ground state is in some doubt; see the notes after the results.", "structure": {"cell": {"a": 3.232, "c": 11.248}, "sites": [["Sc", "2g", 0, 0, 0.3654], ["Sc", "2h", 0.5, 0.5, 0.1319], ["Fe", "1a", 0, 0, 0], ["Ru", "1d", 0.5, 0.5, 0.5]], "relaxed_in": "r²SCAN", "starting_structure": "a calculated one from the Alexandria database"}, "values": {"filled_shells": {"Sc 3d": {"electrons_per_atom": 1.8, "centre_eV": -1.6, "lower_mark_eV": -3.1, "upper_mark_eV": -0.4}, "Fe 3d": {"electrons_per_atom": 6.9, "centre_eV": -1.65, "lower_mark_eV": -2.7, "upper_mark_eV": -0.4}, "Ru 4d": {"electrons_per_atom": 7.5, "centre_eV": -2.37, "lower_mark_eV": -3.4, "upper_mark_eV": -1.4}}, "states_at_the_fermi_level_per_eV_per_atom": 0.58, "mean_states_per_eV_per_atom_in_ranges_from_the_fermi_level": {"−1.5 to 0 eV": 0.95, "−0.3 to 0 eV": 0.7, "0 to 0.3 eV": 0.53, "0 to 1.5 eV": 1.02}, "shares_at_the_fermi_level_percent": {"Sc 3d": 45, "Fe 3d": 34, "Ru 4d": 2, "the rest": 19}, "states_at_the_fermi_level_per_eV_per_atom_of_its_element": {"Sc 3d": 0.39, "Fe 3d": 1.18, "Ru 4d": 0.079}}, "ground_state": {"method": "r²SCAN", "program": "our DFT code", "energy_above_hull_meV_per_atom": 61, "magnetic_order": "antiferromagnetic", "kind_of_order_is_decided_in_this_method": false}, "notes_on_the_results": {"notes": ["Within 1.5 eV of the Fermi level the density of states, per eV and atom and averaged over about 0.1 eV, is highest (1.76) at +0.70 eV. It stays above half of that from +0.43 to +1.13 eV. Within 1.5 eV of the Fermi level it is lowest (0.49) at +0.15 eV.", "The remaining notes are on the crystal's structure and ground state.", "The magnetic order is undecided, since the lowest states are too close to rank with confidence."]}, "run_times": {"this_property": ["Our DFT code, r²SCAN single point with density of states, 4 runs (12 atoms, 1,200-point k-mesh for the density of states, spin-polarised): from 49 s to 1.8 min (both of those: 363 k-points) on 16 vCPUs (AMD EPYC), summing to 4.9 min."]}}